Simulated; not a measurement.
{"material": "amorphous Tb₀.₆Sc₀.₄O₁.₅ on 4H-SiC", "family": "amorphous insulators on GaN and silicon carbide", "design": {"channel": "4H-SiC", "host": "Tb", "guest": "Sc", "share": 0.4, "nitrogen": 0}, "what": "one periodic stack of amorphous Tb₀.₆Sc₀.₄O₁.₅ and 4H-SiC(0001), with two interfaces", "formula": "Sc15Tb23C120H24O69Si120", "method": "Quenched from the melt with the learned potential PET-MAD, and partly relaxed in r²SCAN (our DFT code) with the channel's inner planes held. The barriers use this stack's line-up, HSE06 edges for the channel, and dielectric-dependent PBE0 edges for the vibrating glass. The channel is two mirrored halves, whose backs are capped with hydrogen and face each other across a gap.", "check_against_measurements": {"summary": "Barriers for holes were compared with 18 photoemission values from three groups, mostly of simple oxides on GaN. A change of insulator within one group's values was 0.63 eV off, against 1.03 eV for predicting no change, but among the metal oxides alone it was hardly better than predicting no change. Barriers for electrons failed the same check (1.6 eV off, no better than no change), and oxynitrides, the interface's own dipole and the other properties are unchecked.", "properties": {"barrier for holes": {"bar": "missed, with an error in a change of 0.63 eV, where 0.5 was allowed and predicting no change gives 1.03", "least_change_taken_as_resolved": "0.65 eV"}}, "failed": {"barrier for electrons": "an error in a change of 1.63 eV, against a bar of 0.50 and 1.60 for predicting no change"}}, "known_limit": "Against 12 measured cases on GaN and SiC, ten of this method's conduction edges were within about 0.8 eV, as often high as low. MgO's was about 3 eV too low, and that of an oxide of Al and Ti 1.5 eV too high. So a change in the barrier for electrons between insulators was no better than predicting none. Where our DFT code holds a lanthanide's 4f shell in the core, it uses pslibrary's PAW files with an added f projector. That projector was set by agreement with VASP, so a repeat in VASP isn't wholly independent.", "caveats": ["The learned potential treated Tb as Y. DFT has Tb with its 4f shell in the core, so the edges leave out any 4f levels.", "By our own rule, a cell is partly crystallised if its cations' strongest Bragg peak is over half a perfect crystal's. Glassy ones have 0.15 to 0.4 of it, and some lie between.", "The hybrid's gaps of these glasses can miss those of real films by about 2 eV either way. Silica's is 9.9 eV against a measured 8.9 (Afanas'ev and Stesmans, 2000), and MgO's barriers on GaN are 2.3 eV for holes and 0.1 for electrons, against a measured 1.2 and 2.8 (Supardan and colleagues, 2019)."], "quench_ps": 13.8, "partly_crystallised": false, "strongest_bragg_peak_of_the_cations": 0.35, "barriers_ev": {"electrons": -0.116, "holes": 2.658}, "r2scan_gap_at_one_k_point_ev": 1.609, "largest_force_left_ev_angstrom": 0.373, "structure_from_learned_potential": {"lattice_angstrom": [[9.228, 5.328, 0.0], [-9.228, 5.328, 0.0], [0.0, 0.0, 47.19]], "sites_fractional": [["Si", 0.0044, 0.5039, 0.5806], ["Si", 0.1633, 0.8367, 0.5819], ["Si", 0.9968, 1.0, 0.5794], ["Si", 0.1623, 0.331, 0.5817], ["Si", 0.3376, 0.6713, 0.5823], ["Si", 0.3284, 0.1675, 0.5826], ["Si", 0.499, 0.4997, 0.5829], ["Si", 0.667, 0.8348, 0.5811], ["Si", 0.4987, 0.9981, 0.5811], ["Si", 0.6646, 0.3353, 0.5777], ["Si", 0.8294, 0.6608, 0.5813], ["Si", 0.8336, 0.1708, 0.5805], ["C", 0.1701, 0.6714, 0.5681], ["C", 0.3328, 0.0019, 0.5687], ["C", 0.1641, 0.1668, 0.5671], ["C", 0.3318, 0.5004, 0.5695], ["C", 0.501, 0.8341, 0.5675], ["C", 0.4955, 0.3335, 0.5674], ["C", 0.6651, 0.6663, 0.5681], ["C", 0.8312, 0.0023, 0.5674], ["C", 0.6645, 0.1659, 0.5672], ["C", 0.8357, 0.5006, 0.5668], ["C", 0.9954, 0.8311, 0.5676], ["C", 0.9999, 0.3354, 0.5672], ["Si", 0.1677, 0.6677, 0.5279], ["Si", 0.3332, 0.0005, 0.5281], ["Si", 0.1666, 0.167, 0.5275], ["Si", 0.3331, 0.5001, 0.5284], ["Si", 0.4998, 0.8331, 0.5275], ["Si", 0.4982, 0.3333, 0.5275], ["Si", 0.6662, 0.6664, 0.5279], ["Si", 0.8328, 0.0004, 0.5274], ["Si", 0.6661, 0.1659, 0.5272], ["Si", 0.8343, 0.5007, 0.5271], ["Si", 0.9991, 0.8326, 0.5276], ["Si", 0.0001, 0.3336, 0.5274], ["C", 0.1667, 0.5, 0.5141], ["C", 0.3333, 0.8333, 0.5141], ["C", 0.1667, 1.0, 0.5141], ["C", 0.3333, 0.3333, 0.5141], ["C", 0.5, 0.6667, 0.5141], ["C", 0.5, 0.1667, 0.5141], ["C", 0.6667, 0.5, 0.5141], ["C", 0.8333, 0.8333, 0.5141], ["C", 0.6667, 1.0, 0.5141], ["C", 0.8333, 0.3333, 0.5141], ["C", 0.0, 0.6667, 0.5141], ["C", 0.0, 0.1667, 0.5141], ["Si", 0.1667, 0.5, 0.474], ["Si", 0.3333, 0.8333, 0.474], ["Si", 0.1667, 1.0, 0.474], ["Si", 0.3333, 0.3333, 0.474], ["Si", 0.5, 0.6667, 0.474], ["Si", 0.5, 0.1667, 0.474], ["Si", 0.6667, 0.5, 0.474], ["Si", 0.8333, 0.8333, 0.474], ["Si", 0.6667, 1.0, 0.474], ["Si", 0.8333, 0.3333, 0.474], ["Si", 0.0, 0.6667, 0.474], ["Si", 0.0, 0.1667, 0.474], ["C", 0.1667, 0.6667, 0.4606], ["C", 0.3333, 0.0, 0.4606], ["C", 0.1667, 0.1667, 0.4606], ["C", 0.3333, 0.5, 0.4606], ["C", 0.5, 0.8333, 0.4606], ["C", 0.5, 0.3333, 0.4606], ["C", 0.6667, 0.6667, 0.4606], ["C", 0.8333, 0.0, 0.4606], ["C", 0.6667, 0.1667, 0.4606], ["C", 0.8333, 0.5, 0.4606], ["C", 0.0, 0.8333, 0.4606], ["C", 0.0, 0.3333, 0.4606], ["Si", 0.1667, 0.6667, 0.4206], ["Si", 0.3333, 0.0, 0.4206], ["Si", 0.1667, 0.1667, 0.4206], ["Si", 0.3333, 0.5, 0.4206], ["Si", 0.5, 0.8333, 0.4206], ["Si", 0.5, 0.3333, 0.4206], ["Si", 0.6667, 0.6667, 0.4206], ["Si", 0.8333, 0.0, 0.4206], ["Si", 0.6667, 0.1667, 0.4206], ["Si", 0.8333, 0.5, 0.4206], ["Si", 0.0, 0.8333, 0.4206], ["Si", 0.0, 0.3333, 0.4206], ["C", 1.0, 0.5, 0.4074], ["C", 0.1667, 0.8333, 0.4074], ["C", 0.0, 0.0, 0.4074], ["C", 0.1667, 0.3333, 0.4074], ["C", 0.3333, 0.6667, 0.4074], ["C", 0.3333, 0.1667, 0.4074], ["C", 0.5, 0.5, 0.4074], ["C", 0.6667, 0.8333, 0.4074], ["C", 0.5, 1.0, 0.4074], ["C", 0.6667, 0.3333, 0.4074], ["C", 0.8333, 0.6667, 0.4074], ["C", 0.8333, 0.1667, 0.4074], ["Si", 1.0, 0.5, 0.3673], ["Si", 0.1667, 0.8333, 0.3673], ["Si", 0.0, 0.0, 0.3673], ["Si", 0.1667, 0.3333, 0.3673], ["Si", 0.3333, 0.6667, 0.3673], ["Si", 0.3333, 0.1667, 0.3673], ["Si", 0.5, 0.5, 0.3673], ["Si", 0.6667, 0.8333, 0.3673], ["Si", 0.5, 1.0, 0.3673], ["Si", 0.6667, 0.3333, 0.3673], ["Si", 0.8333, 0.6667, 0.3673], ["Si", 0.8333, 0.1667, 0.3673], ["C", 0.1667, 0.6667, 0.3539], ["C", 0.3333, 0.0, 0.3539], ["C", 0.1667, 0.1667, 0.3539], ["C", 0.3333, 0.5, 0.3539], ["C", 0.5, 0.8333, 0.3539], ["C", 0.5, 0.3333, 0.3539], ["C", 0.6667, 0.6667, 0.3539], ["C", 0.8333, 0.0, 0.3539], ["C", 0.6667, 0.1667, 0.3539], ["C", 0.8333, 0.5, 0.3539], ["C", 0.0, 0.8333, 0.3539], ["C", 0.0, 0.3333, 0.3539], ["H", 0.1667, 0.6667, 0.3313], ["H", 0.3333, 0.0, 0.3313], ["H", 0.1667, 0.1667, 0.3313], ["H", 0.3333, 0.5, 0.3313], ["H", 0.5, 0.8333, 0.3313], ["H", 0.5, 0.3333, 0.3313], ["H", 0.6667, 0.6667, 0.3313], ["H", 0.8333, 0.0, 0.3313], ["H", 0.6667, 0.1667, 0.3313], ["H", 0.8333, 0.5, 0.3313], ["H", 0.0, 0.8333, 0.3313], ["H", 0.0, 0.3333, 0.3313], ["Si", 0.0079, 0.5097, 0.9996], ["Si", 0.1663, 0.8368, 0.0017], ["Si", 0.0029, 0.0066, 0.9992], ["Si", 0.1661, 0.3403, 0.0003], ["Si", 0.3382, 0.6676, 0.9991], ["Si", 0.3353, 0.1652, 0.0008], ["Si", 0.4942, 0.4951, 0.9992], ["Si", 0.6685, 0.8378, 0.9983], ["Si", 0.4954, 0.9955, 0.9993], ["Si", 0.6669, 0.3337, 0.9991], ["Si", 0.8313, 0.6666, 0.9996], ["Si", 0.8365, 0.1729, 0.9998], ["C", 0.1722, 0.6721, 0.0136], ["C", 0.3334, 0.0001, 0.0144], ["C", 0.1685, 0.1703, 0.0129], ["C", 0.334, 0.5017, 0.0138], ["C", 0.5029, 0.8345, 0.013], ["C", 0.5015, 0.3334, 0.0132], ["C", 0.6643, 0.6669, 0.0119], ["C", 0.8354, 0.0038, 0.0124], ["C", 0.665, 0.1659, 0.0123], ["C", 0.8345, 0.5017, 0.0124], ["C", 0.9972, 0.8356, 0.013], ["C", 0.9998, 0.3388, 0.0137], ["Si", 0.1679, 0.6673, 0.0533], ["Si", 0.3337, 0.9999, 0.0538], ["Si", 0.1668, 0.1672, 0.0531], ["Si", 0.3336, 0.5005, 0.0533], ["Si", 0.5006, 0.8334, 0.053], ["Si", 0.5004, 0.3335, 0.0532], ["Si", 0.6659, 0.6667, 0.0526], ["Si", 0.8336, 0.0005, 0.0529], ["Si", 0.6662, 0.1664, 0.0528], ["Si", 0.8333, 0.5001, 0.0529], ["Si", 0.9991, 0.8338, 0.0532], ["Si", 0.9999, 0.3345, 0.0534], ["C", 0.1667, 0.5, 0.0666], ["C", 0.3333, 0.8333, 0.0666], ["C", 0.1667, 1.0, 0.0666], ["C", 0.3333, 0.3333, 0.0666], ["C", 0.5, 0.6667, 0.0666], ["C", 0.5, 0.1667, 0.0666], ["C", 0.6667, 0.5, 0.0666], ["C", 0.8333, 0.8333, 0.0666], ["C", 0.6667, 1.0, 0.0666], ["C", 0.8333, 0.3333, 0.0666], ["C", 0.0, 0.6667, 0.0666], ["C", 0.0, 0.1667, 0.0666], ["Si", 0.1667, 0.5, 0.1067], ["Si", 0.3333, 0.8333, 0.1067], ["Si", 0.1667, 1.0, 0.1067], ["Si", 0.3333, 0.3333, 0.1067], ["Si", 0.5, 0.6667, 0.1067], ["Si", 0.5, 0.1667, 0.1067], ["Si", 0.6667, 0.5, 0.1067], ["Si", 0.8333, 0.8333, 0.1067], ["Si", 0.6667, 1.0, 0.1067], ["Si", 0.8333, 0.3333, 0.1067], ["Si", 0.0, 0.6667, 0.1067], ["Si", 0.0, 0.1667, 0.1067], ["C", 0.1667, 0.6667, 0.1201], ["C", 0.3333, 0.0, 0.1201], ["C", 0.1667, 0.1667, 0.1201], ["C", 0.3333, 0.5, 0.1201], ["C", 0.5, 0.8333, 0.1201], ["C", 0.5, 0.3333, 0.1201], ["C", 0.6667, 0.6667, 0.1201], ["C", 0.8333, 0.0, 0.1201], ["C", 0.6667, 0.1667, 0.1201], ["C", 0.8333, 0.5, 0.1201], ["C", 0.0, 0.8333, 0.1201], ["C", 0.0, 0.3333, 0.1201], ["Si", 0.1667, 0.6667, 0.1601], ["Si", 0.3333, 0.0, 0.1601], ["Si", 0.1667, 0.1667, 0.1601], ["Si", 0.3333, 0.5, 0.1601], ["Si", 0.5, 0.8333, 0.1601], ["Si", 0.5, 0.3333, 0.1601], ["Si", 0.6667, 0.6667, 0.1601], ["Si", 0.8333, 0.0, 0.1601], ["Si", 0.6667, 0.1667, 0.1601], ["Si", 0.8333, 0.5, 0.1601], ["Si", 0.0, 0.8333, 0.1601], ["Si", 0.0, 0.3333, 0.1601], ["C", 1.0, 0.5, 0.1733], ["C", 0.1667, 0.8333, 0.1733], ["C", 0.0, 0.0, 0.1733], ["C", 0.1667, 0.3333, 0.1733], ["C", 0.3333, 0.6667, 0.1733], ["C", 0.3333, 0.1667, 0.1733], ["C", 0.5, 0.5, 0.1733], ["C", 0.6667, 0.8333, 0.1733], ["C", 0.5, 1.0, 0.1733], ["C", 0.6667, 0.3333, 0.1733], ["C", 0.8333, 0.6667, 0.1733], ["C", 0.8333, 0.1667, 0.1733], ["Si", 1.0, 0.5, 0.2134], ["Si", 0.1667, 0.8333, 0.2134], ["Si", 0.0, 0.0, 0.2134], ["Si", 0.1667, 0.3333, 0.2134], ["Si", 0.3333, 0.6667, 0.2134], ["Si", 0.3333, 0.1667, 0.2134], ["Si", 0.5, 0.5, 0.2134], ["Si", 0.6667, 0.8333, 0.2134], ["Si", 0.5, 1.0, 0.2134], ["Si", 0.6667, 0.3333, 0.2134], ["Si", 0.8333, 0.6667, 0.2134], ["Si", 0.8333, 0.1667, 0.2134], ["C", 0.1667, 0.6667, 0.2268], ["C", 0.3333, 0.0, 0.2268], ["C", 0.1667, 0.1667, 0.2268], ["C", 0.3333, 0.5, 0.2268], ["C", 0.5, 0.8333, 0.2268], ["C", 0.5, 0.3333, 0.2268], ["C", 0.6667, 0.6667, 0.2268], ["C", 0.8333, 0.0, 0.2268], ["C", 0.6667, 0.1667, 0.2268], ["C", 0.8333, 0.5, 0.2268], ["C", 0.0, 0.8333, 0.2268], ["C", 0.0, 0.3333, 0.2268], ["H", 0.1667, 0.6667, 0.2495], ["H", 0.3333, 0.0, 0.2495], ["H", 0.1667, 0.1667, 0.2495], ["H", 0.3333, 0.5, 0.2495], ["H", 0.5, 0.8333, 0.2495], ["H", 0.5, 0.3333, 0.2495], ["H", 0.6667, 0.6667, 0.2495], ["H", 0.8333, 0.0, 0.2495], ["H", 0.6667, 0.1667, 0.2495], ["H", 0.8333, 0.5, 0.2495], ["H", 0.0, 0.8333, 0.2495], ["H", 0.0, 0.3333, 0.2495], ["O", 0.0682, 0.7427, 0.7871], ["Sc", 0.5401, 0.8608, 0.6468], ["O", 0.3724, 0.9547, 0.9087], ["Tb", 0.6415, 0.6477, 0.938], ["O", 0.7366, 0.5952, 0.6772], ["O", 0.8039, 0.6631, 0.8355], ["O", 0.1015, 0.8019, 0.8475], ["Sc", 0.6262, 0.4495, 0.6421], ["O", 0.5124, 0.996, 0.6162], ["Tb", 0.2691, 0.7796, 0.9385], ["O", 0.6636, 0.3404, 0.6121], ["O", 0.5287, 0.6276, 0.7846], ["O", 0.024, 0.512, 0.6154], ["O", 0.0762, 0.7791, 0.9092], ["Tb", 0.8341, 0.813, 0.6425], ["O", 0.0719, 0.2406, 0.8134], ["O", 0.6723, 0.8399, 0.6161], ["O", 0.2693, 0.4214, 0.8606], ["Tb", 0.8517, 0.2134, 0.8153], ["Tb", 0.8799, 0.0482, 0.6941], ["O", 0.484, 0.4811, 0.9648], ["O", 0.0878, 0.0252, 0.7712], ["O", 0.1929, 0.905, 0.7317], ["Sc", 0.9889, 0.3493, 0.6425], ["O", 0.6688, 0.8139, 0.6729], ["O", 0.5162, 0.7959, 0.741], ["Sc", 0.9854, 0.8185, 0.7474], ["O", 0.1401, 0.3142, 0.6164], ["O", 0.5361, 0.2573, 0.6637], ["Tb", 0.8594, 0.3724, 0.9389], ["O", 0.1526, 0.8377, 0.6161], ["O", 0.7659, 0.32, 0.719], ["O", 0.5656, 0.2984, 0.7792], ["O", 0.8549, 0.4468, 0.8939], ["O", 0.7694, 0.0556, 0.7791], ["O", 0.2623, 0.3574, 0.7666], ["Tb", 0.9824, 0.8453, 0.814], ["Tb", 0.886, 0.5134, 0.6945], ["Sc", 0.6316, 0.6764, 0.7027], ["O", 0.0623, 0.2495, 0.6697], ["O", 0.4709, 0.9793, 0.965], ["Tb", 0.297, 0.4418, 0.8127], ["O", 0.8396, 0.8321, 0.9161], ["Sc", 0.0548, 0.569, 0.7659], ["O", 0.0442, 0.1614, 0.9096], ["O", 0.4789, 0.399, 0.8273], ["O", 0.0127, 0.2134, 0.7274], ["Sc", 0.6937, 0.8442, 0.7648], ["Tb", 0.1744, 0.4132, 0.7036], ["O", 0.9061, 0.3725, 0.7804], ["Tb", 0.6928, 0.2189, 0.7585], ["Tb", 0.4599, 0.1717, 0.8233], ["O", 0.9875, 0.9967, 0.6142], ["Sc", 0.254, 0.9512, 0.8749], ["O", 0.4191, 0.5291, 0.7132], ["O", 0.088, 0.5255, 0.6755], ["O", 0.8035, 0.8448, 0.727], ["O", 0.3579, 0.0048, 0.7903], ["Tb", 0.3506, 0.837, 0.7185], ["O", 0.8795, 0.1806, 0.8598], ["O", 0.8156, 0.6396, 0.6161], ["Sc", 0.1377, 0.1431, 0.6399], ["O", 0.8207, 0.7642, 0.7799], ["Tb", 0.3221, 0.1046, 0.7551], ["O", 0.2606, 0.1308, 0.8554], ["Tb", 0.8713, 0.6557, 0.88], ["O", 0.846, 0.1841, 0.9651], ["O", 0.7118, 0.159, 0.9148], ["O", 0.3935, 0.2545, 0.91], ["O", 0.5079, 0.4966, 0.6174], ["O", 0.3457, 0.6709, 0.9649], ["Sc", 0.3777, 0.585, 0.754], ["O", 0.6848, 0.2545, 0.8368], ["O", 0.6788, 0.8459, 0.9632], ["O", 0.9995, 0.977, 0.6696], ["O", 0.8331, 0.1874, 0.6155], ["O", 0.6703, 0.3297, 0.9638], ["Tb", 0.4522, 0.3981, 0.8742], ["O", 0.3982, 0.9654, 0.8466], ["Tb", 0.8329, 0.0315, 0.9319], ["Tb", 0.2655, 0.8045, 0.8147], ["O", 0.356, 0.6928, 0.6174], ["O", 0.1619, 0.3494, 0.9664], ["O", 0.4946, 0.0814, 0.7288], ["O", 0.247, 0.6069, 0.7939], ["O", 0.6403, 0.5631, 0.8956], ["Tb", 0.496, 0.1464, 0.9345], ["O", 0.664, 0.0568, 0.6704], ["O", 0.1562, 0.8424, 0.967], ["O", 0.3065, 0.1675, 0.6167], ["O", 0.3388, 0.1564, 0.9663], ["O", 0.3689, 0.8169, 0.6734], ["Tb", 0.2242, 0.2348, 0.9401], ["O", 0.8125, 0.3437, 0.6613], ["O", 0.0214, 0.5297, 0.9652], ["O", 0.0108, 0.0157, 0.9634], ["Sc", 0.6106, 0.1844, 0.6931], ["Tb", 0.1923, 0.7021, 0.6422], ["Sc", 0.0585, 0.1945, 0.768], ["O", 0.8294, 0.6682, 0.964], ["Sc", 0.7573, 0.2499, 0.8761], ["O", 0.2034, 0.5932, 0.7348], ["Tb", 0.0948, 0.2036, 0.8645], ["Sc", 0.9926, 0.8337, 0.9415], ["O", 0.9394, 0.6191, 0.7366], ["Tb", 0.662, 0.5362, 0.7991], ["Sc", 0.659, 0.185, 0.6355]]}, "structure_after_r2scan": {"lattice_angstrom": [[9.228, 5.328, 0.0], [-9.228, 5.328, 0.0], [0.0, 0.0, 47.19]], "sites_fractional": [["Si", 0.0046, 0.5016, 0.5805], ["Si", 0.1632, 0.8349, 0.5818], ["Si", 0.9971, 0.9982, 0.5792], ["Si", 0.1631, 0.3291, 0.5815], ["Si", 0.3381, 0.6692, 0.5818], ["Si", 0.3297, 0.1657, 0.5822], ["Si", 0.4997, 0.4982, 0.5827], ["Si", 0.6679, 0.8328, 0.5808], ["Si", 0.4988, 0.9957, 0.5809], ["Si", 0.665, 0.3335, 0.5777], ["Si", 0.8298, 0.6585, 0.5809], ["Si", 0.8343, 0.1689, 0.5801], ["C", 0.1701, 0.6698, 0.5682], ["C", 0.333, 0.9998, 0.5687], ["C", 0.1647, 0.165, 0.5671], ["C", 0.3324, 0.4985, 0.5694], ["C", 0.5017, 0.8324, 0.5674], ["C", 0.4965, 0.3323, 0.5674], ["C", 0.6655, 0.6645, 0.568], ["C", 0.8317, 0.0007, 0.5673], ["C", 0.6647, 0.1643, 0.5673], ["C", 0.836, 0.4984, 0.5668], ["C", 0.9956, 0.8296, 0.5676], ["C", 0.0007, 0.3338, 0.5672], ["Si", 0.1677, 0.6675, 0.5278], ["Si", 0.3333, 0.0001, 0.528], ["Si", 0.1666, 0.1666, 0.5274], ["Si", 0.3332, 0.4997, 0.5283], ["Si", 0.5001, 0.8329, 0.5274], ["Si", 0.4985, 0.3331, 0.5275], ["Si", 0.6662, 0.6661, 0.5278], ["Si", 0.8328, 0.0001, 0.5273], ["Si", 0.666, 0.1657, 0.5272], ["Si", 0.8344, 0.5003, 0.527], ["Si", 0.999, 0.8322, 0.5275], ["Si", 0.0003, 0.3334, 0.5273], ["C", 0.1667, 0.5, 0.5141], ["C", 0.3333, 0.8333, 0.5141], ["C", 0.1667, 1.0, 0.5141], ["C", 0.3333, 0.3333, 0.5141], ["C", 0.5, 0.6667, 0.5141], ["C", 0.5, 0.1667, 0.5141], ["C", 0.6667, 0.5, 0.5141], ["C", 0.8333, 0.8333, 0.5141], ["C", 0.6667, 1.0, 0.5141], ["C", 0.8333, 0.3333, 0.5141], ["C", 0.0, 0.6667, 0.5141], ["C", 0.0, 0.1667, 0.5141], ["Si", 0.1667, 0.5, 0.474], ["Si", 0.3333, 0.8333, 0.474], ["Si", 0.1667, 1.0, 0.474], ["Si", 0.3333, 0.3333, 0.474], ["Si", 0.5, 0.6667, 0.474], ["Si", 0.5, 0.1667, 0.474], ["Si", 0.6667, 0.5, 0.474], ["Si", 0.8333, 0.8333, 0.474], ["Si", 0.6667, 1.0, 0.474], ["Si", 0.8333, 0.3333, 0.474], ["Si", 0.0, 0.6667, 0.474], ["Si", 0.0, 0.1667, 0.474], ["C", 0.1667, 0.6667, 0.4606], ["C", 0.3333, 0.0, 0.4606], ["C", 0.1667, 0.1667, 0.4606], ["C", 0.3333, 0.5, 0.4606], ["C", 0.5, 0.8333, 0.4606], ["C", 0.5, 0.3333, 0.4606], ["C", 0.6667, 0.6667, 0.4606], ["C", 0.8333, 0.0, 0.4606], ["C", 0.6667, 0.1667, 0.4606], ["C", 0.8333, 0.5, 0.4606], ["C", 0.0, 0.8333, 0.4606], ["C", 0.0, 0.3333, 0.4606], ["Si", 0.1667, 0.6667, 0.4206], ["Si", 0.3333, 0.0, 0.4206], ["Si", 0.1667, 0.1667, 0.4206], ["Si", 0.3333, 0.5, 0.4206], ["Si", 0.5, 0.8333, 0.4206], ["Si", 0.5, 0.3333, 0.4206], ["Si", 0.6667, 0.6667, 0.4206], ["Si", 0.8333, 0.0, 0.4206], ["Si", 0.6667, 0.1667, 0.4206], ["Si", 0.8333, 0.5, 0.4206], ["Si", 0.0, 0.8333, 0.4206], ["Si", 0.0, 0.3333, 0.4206], ["C", 1.0, 0.5, 0.4074], ["C", 0.1667, 0.8333, 0.4074], ["C", 0.0, 0.0, 0.4074], ["C", 0.1667, 0.3333, 0.4074], ["C", 0.3333, 0.6667, 0.4074], ["C", 0.3333, 0.1667, 0.4074], ["C", 0.5, 0.5, 0.4074], ["C", 0.6667, 0.8333, 0.4074], ["C", 0.5, 1.0, 0.4074], ["C", 0.6667, 0.3333, 0.4074], ["C", 0.8333, 0.6667, 0.4074], ["C", 0.8333, 0.1667, 0.4074], ["Si", 1.0, 0.5, 0.3673], ["Si", 0.1667, 0.8333, 0.3673], ["Si", 0.0, 0.0, 0.3673], ["Si", 0.1667, 0.3333, 0.3673], ["Si", 0.3333, 0.6667, 0.3673], ["Si", 0.3333, 0.1667, 0.3673], ["Si", 0.5, 0.5, 0.3673], ["Si", 0.6667, 0.8333, 0.3673], ["Si", 0.5, 1.0, 0.3673], ["Si", 0.6667, 0.3333, 0.3673], ["Si", 0.8333, 0.6667, 0.3673], ["Si", 0.8333, 0.1667, 0.3673], ["C", 0.1667, 0.6667, 0.3539], ["C", 0.3333, 0.0, 0.3539], ["C", 0.1667, 0.1667, 0.3539], ["C", 0.3333, 0.5, 0.3539], ["C", 0.5, 0.8333, 0.3539], ["C", 0.5, 0.3333, 0.3539], ["C", 0.6667, 0.6667, 0.3539], ["C", 0.8333, 0.0, 0.3539], ["C", 0.6667, 0.1667, 0.3539], ["C", 0.8333, 0.5, 0.3539], ["C", 0.0, 0.8333, 0.3539], ["C", 0.0, 0.3333, 0.3539], ["H", 0.1667, 0.6667, 0.3313], ["H", 0.3333, 0.0, 0.3313], ["H", 0.1667, 0.1667, 0.3313], ["H", 0.3333, 0.5, 0.3313], ["H", 0.5, 0.8333, 0.3313], ["H", 0.5, 0.3333, 0.3313], ["H", 0.6667, 0.6667, 0.3313], ["H", 0.8333, 0.0, 0.3313], ["H", 0.6667, 0.1667, 0.3313], ["H", 0.8333, 0.5, 0.3313], ["H", 0.0, 0.8333, 0.3313], ["H", 0.0, 0.3333, 0.3313], ["Si", 0.0086, 0.5085, 0.9998], ["Si", 0.1662, 0.8358, 0.0021], ["Si", 0.0023, 0.0049, 0.9998], ["Si", 0.1641, 0.337, 0.0005], ["Si", 0.3397, 0.6651, 0.9995], ["Si", 0.335, 0.1633, 0.0001], ["Si", 0.4915, 0.4914, 0.999], ["Si", 0.669, 0.8388, 0.9989], ["Si", 0.4944, 0.9935, 0.9995], ["Si", 0.6654, 0.3311, 0.999], ["Si", 0.832, 0.6653, 0.9999], ["Si", 0.8355, 0.1716, 0.0003], ["C", 0.173, 0.6711, 0.0135], ["C", 0.3332, 0.9995, 0.0142], ["C", 0.1691, 0.1687, 0.0128], ["C", 0.333, 0.4985, 0.0139], ["C", 0.5027, 0.8335, 0.0132], ["C", 0.5006, 0.3315, 0.0129], ["C", 0.6633, 0.665, 0.0112], ["C", 0.8355, 0.0034, 0.0128], ["C", 0.6637, 0.1641, 0.0123], ["C", 0.8341, 0.4997, 0.0122], ["C", 0.997, 0.834, 0.0133], ["C", 0.9995, 0.3375, 0.0139], ["Si", 0.1682, 0.6672, 0.0533], ["Si", 0.3336, 0.0001, 0.0537], ["Si", 0.1671, 0.167, 0.0531], ["Si", 0.3334, 0.4999, 0.0534], ["Si", 0.5006, 0.8334, 0.0531], ["Si", 0.5001, 0.333, 0.0531], ["Si", 0.6655, 0.6662, 0.0525], ["Si", 0.8336, 0.0006, 0.0531], ["Si", 0.6657, 0.166, 0.0528], ["Si", 0.8333, 0.4996, 0.0529], ["Si", 0.999, 0.8335, 0.0534], ["Si", 0.9999, 0.3344, 0.0535], ["C", 0.1667, 0.5, 0.0666], ["C", 0.3333, 0.8333, 0.0666], ["C", 0.1667, 1.0, 0.0666], ["C", 0.3333, 0.3333, 0.0666], ["C", 0.5, 0.6667, 0.0666], ["C", 0.5, 0.1667, 0.0666], ["C", 0.6667, 0.5, 0.0666], ["C", 0.8333, 0.8333, 0.0666], ["C", 0.6667, 1.0, 0.0666], ["C", 0.8333, 0.3333, 0.0666], ["C", 0.0, 0.6667, 0.0666], ["C", 0.0, 0.1667, 0.0666], ["Si", 0.1667, 0.5, 0.1067], ["Si", 0.3333, 0.8333, 0.1067], ["Si", 0.1667, 1.0, 0.1067], ["Si", 0.3333, 0.3333, 0.1067], ["Si", 0.5, 0.6667, 0.1067], ["Si", 0.5, 0.1667, 0.1067], ["Si", 0.6667, 0.5, 0.1067], ["Si", 0.8333, 0.8333, 0.1067], ["Si", 0.6667, 1.0, 0.1067], ["Si", 0.8333, 0.3333, 0.1067], ["Si", 0.0, 0.6667, 0.1067], ["Si", 0.0, 0.1667, 0.1067], ["C", 0.1667, 0.6667, 0.1201], ["C", 0.3333, 0.0, 0.1201], ["C", 0.1667, 0.1667, 0.1201], ["C", 0.3333, 0.5, 0.1201], ["C", 0.5, 0.8333, 0.1201], ["C", 0.5, 0.3333, 0.1201], ["C", 0.6667, 0.6667, 0.1201], ["C", 0.8333, 0.0, 0.1201], ["C", 0.6667, 0.1667, 0.1201], ["C", 0.8333, 0.5, 0.1201], ["C", 0.0, 0.8333, 0.1201], ["C", 0.0, 0.3333, 0.1201], ["Si", 0.1667, 0.6667, 0.1601], ["Si", 0.3333, 0.0, 0.1601], ["Si", 0.1667, 0.1667, 0.1601], ["Si", 0.3333, 0.5, 0.1601], ["Si", 0.5, 0.8333, 0.1601], ["Si", 0.5, 0.3333, 0.1601], ["Si", 0.6667, 0.6667, 0.1601], ["Si", 0.8333, 0.0, 0.1601], ["Si", 0.6667, 0.1667, 0.1601], ["Si", 0.8333, 0.5, 0.1601], ["Si", 0.0, 0.8333, 0.1601], ["Si", 0.0, 0.3333, 0.1601], ["C", 1.0, 0.5, 0.1733], ["C", 0.1667, 0.8333, 0.1733], ["C", 0.0, 0.0, 0.1733], ["C", 0.1667, 0.3333, 0.1733], ["C", 0.3333, 0.6667, 0.1733], ["C", 0.3333, 0.1667, 0.1733], ["C", 0.5, 0.5, 0.1733], ["C", 0.6667, 0.8333, 0.1733], ["C", 0.5, 1.0, 0.1733], ["C", 0.6667, 0.3333, 0.1733], ["C", 0.8333, 0.6667, 0.1733], ["C", 0.8333, 0.1667, 0.1733], ["Si", 1.0, 0.5, 0.2134], ["Si", 0.1667, 0.8333, 0.2134], ["Si", 0.0, 0.0, 0.2134], ["Si", 0.1667, 0.3333, 0.2134], ["Si", 0.3333, 0.6667, 0.2134], ["Si", 0.3333, 0.1667, 0.2134], ["Si", 0.5, 0.5, 0.2134], ["Si", 0.6667, 0.8333, 0.2134], ["Si", 0.5, 1.0, 0.2134], ["Si", 0.6667, 0.3333, 0.2134], ["Si", 0.8333, 0.6667, 0.2134], ["Si", 0.8333, 0.1667, 0.2134], ["C", 0.1667, 0.6667, 0.2268], ["C", 0.3333, 0.0, 0.2268], ["C", 0.1667, 0.1667, 0.2268], ["C", 0.3333, 0.5, 0.2268], ["C", 0.5, 0.8333, 0.2268], ["C", 0.5, 0.3333, 0.2268], ["C", 0.6667, 0.6667, 0.2268], ["C", 0.8333, 0.0, 0.2268], ["C", 0.6667, 0.1667, 0.2268], ["C", 0.8333, 0.5, 0.2268], ["C", 0.0, 0.8333, 0.2268], ["C", 0.0, 0.3333, 0.2268], ["H", 0.1667, 0.6667, 0.2495], ["H", 0.3333, 0.0, 0.2495], ["H", 0.1667, 0.1667, 0.2495], ["H", 0.3333, 0.5, 0.2495], ["H", 0.5, 0.8333, 0.2495], ["H", 0.5, 0.3333, 0.2495], ["H", 0.6667, 0.6667, 0.2495], ["H", 0.8333, 0.0, 0.2495], ["H", 0.6667, 0.1667, 0.2495], ["H", 0.8333, 0.5, 0.2495], ["H", 0.0, 0.8333, 0.2495], ["H", 0.0, 0.3333, 0.2495], ["O", 0.0868, 0.7291, 0.788], ["Sc", 0.5429, 0.8543, 0.6461], ["O", 0.3684, 0.9338, 0.9084], ["Tb", 0.6455, 0.654, 0.9405], ["O", 0.7424, 0.5907, 0.677], ["O", 0.8024, 0.6416, 0.8376], ["O", 0.1065, 0.7407, 0.8485], ["Sc", 0.6267, 0.4465, 0.6416], ["O", 0.5123, 0.991, 0.6162], ["Tb", 0.2649, 0.7668, 0.9403], ["O", 0.6638, 0.336, 0.6123], ["O", 0.5437, 0.6046, 0.7842], ["O", 0.0244, 0.5075, 0.6154], ["O", 0.0758, 0.7708, 0.9098], ["Tb", 0.8382, 0.8086, 0.642], ["O", 0.0896, 0.2328, 0.8114], ["O", 0.6751, 0.8361, 0.6159], ["O", 0.2931, 0.4084, 0.8598], ["Tb", 0.8713, 0.1993, 0.8147], ["Tb", 0.888, 0.04, 0.694], ["O", 0.4763, 0.4714, 0.9641], ["O", 0.1077, 0.0104, 0.7711], ["O", 0.2051, 0.8844, 0.732], ["Sc", 0.9918, 0.3436, 0.6418], ["O", 0.6771, 0.8128, 0.6737], ["O", 0.5345, 0.7733, 0.7399], ["Sc", 0.0, 0.8033, 0.7496], ["O", 0.143, 0.311, 0.6163], ["O", 0.5403, 0.255, 0.6643], ["Tb", 0.8572, 0.3693, 0.9401], ["O", 0.1515, 0.8349, 0.6161], ["O", 0.7754, 0.3091, 0.7182], ["O", 0.5835, 0.2779, 0.7783], ["O", 0.8538, 0.4395, 0.8944], ["O", 0.7841, 0.0366, 0.7791], ["O", 0.2833, 0.3356, 0.7655], ["Tb", 0.9998, 0.8285, 0.8191], ["Tb", 0.8914, 0.5065, 0.6942], ["Sc", 0.6402, 0.6723, 0.703], ["O", 0.0602, 0.2383, 0.6693], ["O", 0.468, 0.9732, 0.965], ["Tb", 0.3115, 0.4227, 0.812], ["O", 0.8466, 0.8346, 0.9166], ["Sc", 0.0678, 0.555, 0.7659], ["O", 0.0619, 0.1724, 0.9125], ["O", 0.4877, 0.3667, 0.8265], ["O", 0.0227, 0.2025, 0.7277], ["Sc", 0.7099, 0.8245, 0.7653], ["Tb", 0.1823, 0.4031, 0.7026], ["O", 0.9191, 0.3585, 0.7803], ["Tb", 0.7116, 0.1983, 0.7572], ["Tb", 0.4885, 0.1564, 0.8209], ["O", 0.9887, 0.9952, 0.614], ["Sc", 0.2294, 0.9083, 0.8758], ["O", 0.4276, 0.5144, 0.7119], ["O", 0.0924, 0.5169, 0.6754], ["O", 0.8182, 0.8285, 0.728], ["O", 0.383, 0.982, 0.789], ["Tb", 0.3645, 0.8195, 0.7183], ["O", 0.9032, 0.1794, 0.8606], ["O", 0.816, 0.6345, 0.6157], ["Sc", 0.142, 0.1383, 0.6392], ["O", 0.8373, 0.7511, 0.7819], ["Tb", 0.3384, 0.0868, 0.755], ["O", 0.1199, 0.0012, 0.8539], ["Tb", 0.8758, 0.6484, 0.8826], ["O", 0.8431, 0.1842, 0.9657], ["O", 0.7146, 0.1525, 0.914], ["O", 0.3883, 0.2327, 0.9026], ["O", 0.5086, 0.4951, 0.6175], ["O", 0.353, 0.6637, 0.9652], ["Sc", 0.3906, 0.5645, 0.7534], ["O", 0.7039, 0.238, 0.8365], ["O", 0.6825, 0.8514, 0.9638], ["O", 0.0099, 0.9711, 0.6697], ["O", 0.8343, 0.1836, 0.6152], ["O", 0.6657, 0.325, 0.9635], ["Tb", 0.4871, 0.4069, 0.873], ["O", 0.3881, 0.9626, 0.847], ["Tb", 0.8456, 0.0359, 0.9332], ["Tb", 0.2786, 0.7817, 0.8153], ["O", 0.3566, 0.6886, 0.617], ["O", 0.1557, 0.3423, 0.9666], ["O", 0.5086, 0.0637, 0.728], ["O", 0.2657, 0.5888, 0.7926], ["O", 0.6496, 0.5658, 0.8988], ["Tb", 0.4947, 0.1306, 0.9328], ["O", 0.6638, 0.0489, 0.6692], ["O", 0.1576, 0.8421, 0.9674], ["O", 0.3115, 0.1659, 0.6165], ["O", 0.3402, 0.1553, 0.9651], ["O", 0.3736, 0.8014, 0.6733], ["Tb", 0.2568, 0.2659, 0.94], ["O", 0.8149, 0.3345, 0.6615], ["O", 0.0257, 0.5305, 0.9652], ["O", 0.0065, 0.0104, 0.9643], ["Sc", 0.617, 0.1778, 0.6922], ["Tb", 0.1941, 0.6982, 0.6417], ["Sc", 0.0778, 0.1778, 0.7677], ["O", 0.8333, 0.6693, 0.9642], ["Sc", 0.7776, 0.246, 0.8763], ["O", 0.2165, 0.5774, 0.735], ["Tb", 0.1073, 0.1883, 0.868], ["Sc", 0.9977, 0.8381, 0.9423], ["O", 0.9485, 0.6024, 0.7381], ["Tb", 0.6806, 0.5184, 0.7989], ["Sc", 0.6611, 0.1795, 0.6349]]}, "definitions": "The barrier for holes is the channel's valence edge less the insulator's, and that for electrons is the insulator's conduction edge less the channel's. By our own rule, the glass's valence edge passes over one filled level for every 20 anions, which in oxides usually puts it 0.2 to 0.7 eV under the highest, and with nitrogen can put it further. Its conduction edge passes over up to as many empty levels that are spread over fewer than ten atoms.", "run_times": ["r²SCAN and HSE06 on the channel's crystal in our DFT code (8 atoms): 8 s on 16 vCPUs (Intel Xeon).", "melt, quench and vibrations of the glass with PET-MAD, 6 runs (100 atoms): 1,841 to 5,750 s each on 4 vCPUs (AMD EPYC).", "r²SCAN relaxation of the glass in our DFT code, 6 runs (100 atoms): 122 to 673 s each on 16 vCPUs (AMD EPYC, Intel Xeon).", "levels of the glass in our DFT code, once with HSE06 and twice with dielectric-dependent PBE0, 6 runs (100 atoms): 209 to 408 s each on 16 vCPUs (AMD EPYC, Intel Xeon).", "melt and quench of the insulator on the channel with PET-MAD, 10 runs (275 atoms): 703 to 1,773 s each on 16 vCPUs (AMD EPYC, Intel Xeon).", "r²SCAN relaxation of the stack in our DFT code, 10 runs (371 atoms): 225 to 680 s each on 16 vCPUs (AMD EPYC, Intel Xeon)."]}